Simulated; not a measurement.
{"material": "P-6m2 WN(0001) on P6₃/mmc Sr(0001)", "family": "joints between two conductors", "design": {"substrate": "Sr", "film": "WN", "fit": 1}, "method": "One abrupt interface between two stoichiometric slabs in vacuum, at 0 K, with the film strained to the substrate. Indices are on the axes of each space group's standard setting. Each crystal was relaxed beforehand in r²SCAN+rVV10 in VASP. The learned potential PET-MAD ranked its faces and endings, and with D3 chose the arrangement, and but for magnetic metals and some other magnets set the film's thinning and inner displacements and each slab's far face, which DFT holds as they are. r²SCAN+rVV10 in our DFT code (PAW, 480 eV, dipole correction) relaxed up to 6 Å on each side of the interface, and the same atoms of each slab alone, for up to three pairs of endings. The values are those of the pair with the highest work of separation less the cost of its two cuts, which is the potential's less what the bare slabs gain in DFT.", "check_against_measurements": {"summary": "The works were compared with published values for 30 pairs. The 6 pairs of solid elements, whose values rest on estimated surface energies, were 0.27 J/m² off (root mean square), but the 24 of a metal on a carbide, nitride or boride, mostly measured as liquid drops and then raised by 28% (the median by which the solid metals' calculated surface energies exceed their liquids' measured surface tensions), were 1.3 J/m² too high on average, and their differences hardly beat predicting none (1.15 against 1.26 J/m²). The work functions of 41 faces, nearly all of elements, were 0.31 eV off, and 0.11 eV too low on average. Works between other compounds, and the distance, are unchecked. About a fifth of the library was added after this comparison: most of its magnets, ordered alloys and semimetals, every crystal of over 24 atoms, and those with Pr, Nd or a noble gas.", "properties": {"work of separation": {"bar": "missed, with an error in a change of 1.18 J/m², against a bar of 0.45 and 1.44 for predicting no change", "least_change_taken_as_resolved": "1.45 J/m²"}, "contact potential": {"bar": "missed, with an error in a change of 0.41 eV, against a bar of 0.30 and 0.82 for predicting no change", "least_change_taken_as_resolved": "0.45 eV"}}}, "warnings": ["Nothing tests how far the two crystals would react in time, or whether this interface could be grown. Other faces, endings or oxygen contents can give very different values."], "substrate": {"formula": "Sr", "space_group": "P6_3/mmc", "lattice_lengths_A": [4.275, 4.275, 7.102], "face": "(0001)", "cells_in_the_ending": 1, "outer_planes_before_relaxing": "Sr, Sr at 3.6 Å", "bare_work_function_eV": 2.82}, "film": {"formula": "WN", "space_group": "P-6m2", "lattice_lengths_A": [2.845, 2.845, 2.888], "face": "(0001)", "cells_in_the_ending": 1, "outer_planes_before_relaxing": "N, W at 1.4 Å, N at 2.9 Å", "on_the_relaxed_bare_face": "each element's outermost atom lies at a depth of 0.0 Å for N and 1.1 Å for W", "note": "The lattice lengths are the unstrained crystal's, and the bare levels the strained film's.", "bare_work_function_eV": 7.12}, "fit": "9 cells of WN(0001) on 4 of Sr(0001), with [2-1-10] along [11-20], in 63.3 Å² and 88 atoms; the film is strained by +0.2% and +0.2% in the plane and +0.0% along its normal", "values": {"work_of_separation_J_per_m2": 4.04, "shortest_distance_across_A": 2.28, "contact_potential_eV": 4.3}, "standard_errors": {}, "definitions": {"work_of_separation_J_per_m2": "The energy to part the interface into two relaxed slabs, with the film still strained.", "shortest_distance_across_A": "The shortest distance between an atom of the substrate and one of the film.", "contact_potential_eV": "The film's work function less the substrate's, on the bare faces that join."}, "search": ["the learned potential PET-MAD, with D3's dispersion, relaxed 32 placings of 2 pairs of endings, and has a work of separation of 3.83 J/m² for this one", "Sr ends, before relaxing and in one cell of its face, in Sr, Sr at 3.6 Å", "WN ends, before relaxing and in one cell of its face, in N, W at 1.4 Å, N at 2.9 Å"], "other_endings": ["in the same DFT with WN ending in W, N at 1.4 Å, W at 2.9 Å, which ranks 1.73 J/m² behind: contact potential +2.44 eV and work of separation 2.32 J/m², with a bare work function of 5.25 eV for WN and W–Sr nearest across (its joined cell's furthest atom, of W, moved 0.13 Å)"], "bonding": "shortest distance across 2.28 Å (N–Sr, the film's atom first); contacts within 1.17 times their covalent radii and 0.7 Å of both atoms' shortest: N–Sr 19.0 per nm² at 2.28–2.65 Å, W–Sr 1.6 per nm² at 3.13 Å", "structure": {"cell_A": [[8.551, 0.0, 0.0], [-4.275, 7.405, 0.0], [0.0, 0.0, 35.84]], "symbols": "Sr Sr Sr Sr Sr Sr Sr Sr Sr Sr Sr Sr Sr Sr Sr Sr W N W N W N W N W N W N W N W N W N W N W N W N W N W N W N W N W N W N W N W N W N W N W N W N W N W N W N W N W N W N W N W N W N W N W N W N", "substrate_atoms": 16, "positions_from_the_learned_potential_A": [[0.01, 2.47, 6.74], [2.15, 1.24, 10.19], [0.01, 2.42, 13.62], [1.89, 1.3, 17.43], [-2.13, 6.17, 6.74], [0.01, 4.95, 10.19], [-2.12, 6.12, 13.7], [0.03, 4.55, 17.44], [4.28, 2.47, 6.74], [6.42, 1.24, 10.19], [4.29, 2.42, 13.7], [6.7, 1.31, 17.43], [2.15, 6.17, 6.74], [4.28, 4.95, 10.19], [2.15, 6.12, 13.7], [4.3, 4.86, 17.41], [-1.41, 4.87, 29.1], [0.01, 5.69, 27.67], [-1.41, 4.87, 26.3], [0.01, 5.69, 24.85], [-1.41, 4.86, 23.42], [0.02, 5.67, 22.02], [-1.42, 4.86, 20.55], [0.02, 5.73, 19.41], [0.01, 7.34, 29.1], [5.71, 0.75, 27.67], [0.01, 7.34, 26.3], [5.71, 0.75, 24.85], [0.02, 7.33, 23.44], [5.73, 0.76, 22.02], [0.02, 7.33, 20.62], [5.68, 0.72, 19.41], [5.71, 2.4, 29.1], [-1.41, 3.22, 27.67], [5.71, 2.4, 26.3], [-1.41, 3.22, 24.85], [5.72, 2.4, 23.42], [-1.4, 3.22, 21.97], [5.72, 2.41, 20.55], [-1.41, 3.22, 19.26], [1.44, 4.87, 29.1], [2.86, 5.69, 27.67], [1.44, 4.87, 26.3], [2.86, 5.69, 24.85], [1.44, 4.86, 23.42], [2.87, 5.68, 22.0], [1.46, 4.86, 20.55], [2.87, 5.69, 19.32], [2.86, 7.34, 29.1], [0.01, 0.75, 27.67], [2.86, 7.34, 26.3], [0.01, 0.75, 24.85], [2.88, 7.34, 23.42], [0.02, 0.75, 21.97], [2.88, 7.32, 20.55], [0.02, 0.74, 19.26], [0.01, 2.4, 29.1], [1.44, 3.22, 27.67], [0.01, 2.4, 26.3], [1.44, 3.22, 24.85], [0.02, 2.4, 23.4], [1.44, 3.21, 21.98], [0.02, 2.39, 20.51], [1.46, 3.22, 19.26], [4.29, 4.87, 29.1], [-2.84, 5.69, 27.67], [4.29, 4.87, 26.3], [-2.84, 5.69, 24.85], [4.29, 4.87, 23.43], [-2.83, 5.68, 22.0], [4.3, 4.86, 20.58], [-2.82, 5.69, 19.32], [-2.84, 7.34, 29.1], [2.86, 0.75, 27.67], [-2.84, 7.34, 26.3], [2.86, 0.75, 24.85], [-2.84, 7.34, 23.42], [2.85, 0.76, 22.02], [-2.84, 7.32, 20.55], [2.92, 0.72, 19.41], [2.86, 2.4, 29.1], [4.29, 3.22, 27.67], [2.86, 2.4, 26.3], [4.29, 3.22, 24.85], [2.86, 2.4, 23.42], [4.29, 3.22, 22.0], [2.87, 2.41, 20.55], [4.3, 3.21, 19.32]], "relaxed_positions_A": [[0.01, 2.47, 6.74], [2.15, 1.24, 10.19], [0.03, 2.43, 13.63], [1.87, 1.33, 17.46], [-2.13, 6.17, 6.74], [0.01, 4.95, 10.19], [-2.12, 6.13, 13.72], [0.02, 4.55, 17.46], [4.28, 2.47, 6.74], [6.42, 1.24, 10.19], [4.3, 2.44, 13.72], [6.71, 1.33, 17.46], [2.15, 6.17, 6.74], [4.28, 4.95, 10.19], [2.17, 6.13, 13.72], [4.29, 4.87, 17.45], [-1.41, 4.87, 29.08], [0.01, 5.7, 27.65], [-1.41, 4.88, 26.28], [0.01, 5.69, 24.83], [-1.4, 4.85, 23.41], [0.02, 5.68, 22.02], [-1.42, 4.86, 20.55], [0.02, 5.74, 19.4], [0.01, 7.34, 29.08], [5.71, 0.76, 27.65], [0.01, 7.34, 26.28], [5.71, 0.75, 24.83], [0.02, 7.33, 23.43], [5.73, 0.76, 22.02], [0.02, 7.33, 20.61], [5.68, 0.73, 19.4], [5.71, 2.41, 29.08], [-1.41, 3.23, 27.65], [5.71, 2.41, 26.28], [-1.41, 3.22, 24.83], [5.73, 2.4, 23.41], [-1.4, 3.22, 21.96], [5.72, 2.4, 20.55], [-1.42, 3.23, 19.26], [1.44, 4.87, 29.08], [2.86, 5.7, 27.65], [1.44, 4.88, 26.28], [2.86, 5.69, 24.83], [1.45, 4.86, 23.42], [2.87, 5.69, 21.99], [1.45, 4.86, 20.55], [2.87, 5.69, 19.33], [2.86, 7.34, 29.08], [0.01, 0.76, 27.65], [2.86, 7.34, 26.28], [0.01, 0.75, 24.83], [2.88, 7.33, 23.42], [0.02, 0.76, 21.96], [2.88, 7.33, 20.55], [0.02, 0.74, 19.26], [0.01, 2.41, 29.08], [1.44, 3.23, 27.65], [0.01, 2.41, 26.28], [1.44, 3.22, 24.83], [0.01, 2.4, 23.4], [1.44, 3.21, 21.96], [0.02, 2.4, 20.5], [1.45, 3.23, 19.26], [4.29, 4.87, 29.08], [-2.84, 5.7, 27.65], [4.29, 4.88, 26.28], [-2.84, 5.69, 24.83], [4.29, 4.86, 23.42], [-2.83, 5.69, 21.99], [4.3, 4.86, 20.58], [-2.83, 5.69, 19.33], [-2.84, 7.34, 29.08], [2.86, 0.76, 27.65], [-2.84, 7.34, 26.28], [2.86, 0.75, 24.83], [-2.84, 7.34, 23.42], [2.86, 0.76, 22.02], [-2.84, 7.33, 20.55], [2.91, 0.73, 19.4], [2.86, 2.41, 29.08], [4.29, 3.23, 27.65], [2.86, 2.41, 26.28], [4.29, 3.22, 24.83], [2.86, 2.4, 23.42], [4.29, 3.22, 21.99], [2.87, 2.41, 20.55], [4.29, 3.22, 19.33]], "largest_force_eV_per_A": 0.06}, "run_times": ["structure search with the learned potential PET-MAD and D3 (88 atoms): 161 s on 16 vCPUs (AMD EPYC).", "r²SCAN+rVV10 relaxation of a slab in our DFT code, 4 runs (72 to 88 atoms): 50 to 112 s each on 16 vCPUs (AMD EPYC).", "r²SCAN+rVV10 single point of a slab in our DFT code, 4 runs (72 to 88 atoms): 38 to 104 s each on 16 vCPUs (AMD EPYC).", "r²SCAN+rVV10 relaxation of a slab in our DFT code (16 atoms): 39 s on 16 vCPUs (AMD EPYC).", "r²SCAN+rVV10 single point of a slab in our DFT code (16 atoms): 21 s on 16 vCPUs (AMD EPYC)."]}